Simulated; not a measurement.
{"material": "Pnma LaYO₃(100) on Fm-3m Ni(110)", "what": "A dielectric film's permittivity, and the inverse capacitance of its ideal interface, calculated in r²SCAN+rVV10", "check_against_measurements": "The interface capacitance from this method failed its check against measurements, so it is only an ideal, abrupt interface's and shouldn't be taken for a real device's. On six measured capacitors it did worse than guessing, being about 60 m²/F too low for two of amorphous Al₂O₃, for which sapphire stood in, and from 7 too low to 9 too high for the others. The permittivities were far better than guessing, but also missed the bars that were set beforehand: the static one through a few crystals with soft modes, and the electronic one narrowly.", "cell": {"method": "Both lattices are from r²SCAN+rVV10 in VASP, and the electrode is strained to fit the film. This is the pair's smallest fit, whose faces needn't be those that would grow. The learned potential PET-MAD, with D3's dispersion, relaxed 32 placings and chose the endings and how the two lie. The potential has no spin, so it held the electrode rigid, with stand-ins for any Fe or Co. r²SCAN+rVV10 in our DFT code then relaxed the stack to 0.01 eV/Å, within any symmetry that it nearly had, and with the electrode's last 3 Å held where that potential left it. In DFT the electrode started as a ferromagnet. It wasn't searched for unstable modes, and nothing tests whether the two would react.", "film": {"bulk_lattice_lengths_A": [6.075, 8.487, 5.868], "atoms": 80, "thickness_between_outer_atoms_A": 22.9, "plane_at_the_interface_before_relaxing": "2 O"}, "electrode": {"bulk_lattice_lengths_A": [3.469, 3.469, 3.469], "atoms": 48, "thickness_between_outer_atoms_A": 8.7, "plane_at_the_interface_before_relaxing": "6 Ni", "strain_in_the_plane": "−0.1% and −2.3%"}, "shortest_distance_across": "1.93 Å, from the electrode's Ni to the film's O"}, "definitions": "The permittivity is along the film's normal. For a film of thickness t, 1/C per area is t/(ε ε₀) plus this one interface's inverse capacitance, and a capacitor's other interface adds its own. t counts from where the film would begin if all its atoms had the density of its middle, and each Å by which that plane is moved into the film adds 11.29/ε m²/F. A negative value only means that the film acts thinner than t. The added oxide thickness is the same quantity in Å of SiO₂. The electrode's imperfect screening is included. A small part of that, the Fermi level's rise within its bands, was worked out from its levels outside the program. Here t counts from 0.74 Å above the electrode's highest atom. Our DFT code's own output counts t from the input's dielectric_boundary, midway between the two sides, and lacks that small part, so it prints another value.", "with_relaxed_ions": {"method": "r²SCAN+rVV10, on 5×3 k-points with 0.15 eV of Gaussian smearing. A charged sheet over the film draws in 3×10¹² electrons per cm², and the values come from a straight line through the potential's change in the film. The ions relax in its field, at 0 K, with the film free along its normal and in shear but clamped in its plane. Constant forces cancel those that the first relaxation left.", "program": "Our DFT code (PAW, 500 eV)", "known_error": "The permittivity was a median of 4% from measurements at room temperature, on 39 crystals, but four of the five measured above 30 came out 18 to 110% too high. The inverse capacitance failed its check, and in trials on about 40 stacks a thicker film, a tighter relaxation or an electrode's finer k-mesh moved it by up to 0.8 m²/F, but for one that then fell into another structure.", "warnings": ["Some of these results are doubtful; see the notes after them."], "moment_of_the_cell_bohr_magnetons": 35.8, "errors_from_the_lines_bend_and_any_leak_alone": {"permittivity": 1.0, "inverse_capacitance_m2_per_F": 0.2}, "static_permittivity": 27.1, "inverse_interface_capacitance_m2_per_F": 0.3, "added_oxide_thickness_A": 0.1, "notes_on_the_results": {"warnings": ["The gate stack's results may be inaccurate because the permittivity varies by 4.2% near the middle of the film. Use a thicker film of one material."]}}, "with_frozen_ions": {"method": "r²SCAN+rVV10, on 5×3 k-points with 0.15 eV of Gaussian smearing. A charged sheet over the film draws in 3×10¹² electrons per cm², and the values come from a straight line through the potential's change in the film. The ions are frozen.", "program": "Our DFT code (PAW, 500 eV)", "known_error": "The permittivity was 5% too high on average, against 36 measured crystals. This inverse capacitance wasn't compared with measurements. A k-mesh twice as fine moved it by up to 0.3 m²/F on ten electrodes. VASP repeated it within 0.5 on five of the six stacks that had a value in both codes.", "moment_of_the_cell_bohr_magnetons": 35.8, "errors_from_the_lines_bend_and_any_leak_alone": {"permittivity": 0.005, "inverse_capacitance_m2_per_F": 0.04}, "electronic_permittivity": 4.32, "inverse_interface_capacitance_m2_per_F": -1.0, "added_oxide_thickness_A": -0.3}, "bulk_crystal": {"method": "The dielectric response of the film's bulk crystal in r²SCAN+rVV10, along the film's normal, at 0 K and in a fixed cell", "program": "our DFT code", "known_error": "Against measurements, the electronic value was 5% too high on average (41 crystals). The static one was a median of 5% off (43), but up to 60% too high where a mode is soft, and over three times too high in rutile.", "warnings": ["Some of these results are doubtful; see the notes after them."], "pressure_at_this_lattice_GPa": 0.1, "static_permittivity": 27.6, "electronic_permittivity": 4.32, "notes_on_the_results": {"warnings": ["The static dielectric tensor may be off by 0.3% because a polar mode is soft. Rerun with .accuracy('high') and without any SCF tolerance, then compare the two tensors."]}}, "structure": {"about": "As relaxed above. The first 80 atoms are the film's.", "cell_in_the_plane_A": [[5.868, 0.0], [0.0, 8.487]], "symbols": "O O O La Y Y La O O O O O O La Y Y La O O O O O O La Y Y La O O O O O O La Y Y La O O O O O O La Y Y La O O O O O O La Y Y La O O O O O O La Y Y La O O O O O O La Y Y La O O O Ni Ni Ni Ni Ni Ni Ni Ni Ni Ni Ni Ni Ni Ni Ni Ni Ni Ni Ni Ni Ni Ni Ni Ni Ni Ni Ni Ni Ni Ni Ni Ni Ni Ni Ni Ni Ni Ni Ni Ni Ni Ni Ni Ni Ni Ni Ni Ni", "positions_A": "5.10 4.08 39.05; 5.10 0.13 39.05; 2.28 2.10 38.64; 5.80 6.35 38.39; 3.08 0.08 38.22; 3.09 4.12 38.22; 0.05 2.10 38.11; 3.53 6.35 38.06; 1.27 4.84 37.05; 1.27 7.85 37.05; 4.00 3.69 36.35; 4.00 0.51 36.35; 0.76 2.10 35.66; 2.79 6.35 35.58; 0.02 0.00 35.27; 0.02 4.21 35.26; 3.02 2.10 34.90; 5.14 6.34 35.05; 1.77 4.82 34.02; 1.77 7.87 34.02; 4.75 3.64 33.39; 4.75 0.56 33.39; 2.18 2.10 32.56; 0.12 6.35 32.55; 2.94 -0.03 32.20; 2.94 4.23 32.20; 5.77 2.10 31.90; 3.72 6.34 31.86; 1.14 4.83 31.02; 1.14 7.87 31.02; 4.07 3.64 30.35; 4.07 0.57 30.35; 0.77 2.10 29.54; 2.84 6.34 29.47; 0.01 -0.02 29.17; 0.01 4.23 29.17; 3.03 2.10 28.86; 5.11 6.34 28.80; 1.82 4.81 27.99; 1.82 7.88 27.99; 4.75 3.64 27.31; 4.75 0.56 27.31; 2.18 2.10 26.49; 0.10 6.34 26.43; 2.94 -0.02 26.13; 2.94 4.22 26.13; 5.78 2.10 25.82; 3.70 6.34 25.76; 1.13 4.81 24.95; 1.14 7.88 24.95; 4.07 3.63 24.28; 4.07 0.57 24.28; 0.77 2.10 23.43; 2.84 6.35 23.39; 0.00 -0.03 23.10; 0.00 4.23 23.09; 3.05 2.10 22.78; 5.10 6.34 22.72; 1.79 4.82 21.89; 1.79 7.87 21.89; 4.70 3.62 21.28; 4.70 0.56 21.28; 2.22 2.10 20.32; 0.11 6.36 20.31; 2.94 8.45 20.06; 2.95 4.24 20.07; 5.75 2.09 19.77; 3.70 6.35 19.67; 1.17 4.83 18.82; 1.15 7.88 18.83; 4.20 3.67 18.28; 4.20 0.54 18.29; 0.66 2.10 17.48; 2.89 6.33 17.33; 0.04 -0.01 16.96; 0.04 4.23 16.98; 2.92 2.12 16.98; 5.20 6.35 16.74; 2.16 4.31 16.16; 2.20 8.29 16.17; 1.38 1.22 6.00; 1.38 7.59 7.24; 1.38 1.22 8.49; 5.29 1.93 9.73; 1.39 1.22 10.95; 5.29 1.93 12.19; 1.39 1.24 13.43; 5.29 1.95 14.60; 1.38 5.46 6.00; 1.38 3.34 7.24; 1.38 5.46 8.49; 5.29 6.17 9.73; 1.37 5.47 10.94; 5.29 6.18 12.23; 1.35 5.50 13.41; 5.25 6.23 14.75; 3.33 2.63 6.00; 3.33 0.51 7.24; 3.33 2.63 8.49; 1.38 3.34 9.72; 3.33 2.63 10.96; 1.37 3.34 12.19; 3.35 2.60 13.45; 1.38 3.38 14.56; 3.33 6.88 6.00; 3.33 4.76 7.24; 3.33 6.88 8.49; 1.38 7.59 9.71; 3.34 6.87 10.95; 1.38 7.59 12.18; 3.35 6.83 13.40; 1.43 7.59 14.55; 5.29 4.05 6.00; 5.29 1.93 7.24; 5.29 4.05 8.49; 3.34 4.75 9.72; 5.28 4.06 10.97; 3.33 4.74 12.20; 5.27 4.09 13.50; 3.30 4.72 14.63; 5.29 8.29 6.00; 5.29 6.17 7.24; 5.29 8.29 8.49; 3.34 0.51 9.73; 5.29 8.29 10.96; 3.35 0.50 12.21; 5.31 8.31 13.47; 3.37 0.43 14.66"}, "run_times": ["structure search with the learned potential PET-MAD and D3 (128 atoms): 192 s on 16 vCPUs (AMD EPYC).", "r²SCAN+rVV10 relaxation of the stack in our DFT code (128 atoms): 1,653 s on 32 vCPUs (AMD EPYC).", "r²SCAN+rVV10 gating of the stack with frozen ions in our DFT code (128 atoms): 1,260 s on 60 vCPUs (AMD EPYC).", "r²SCAN+rVV10 gating of the stack with relaxed ions in our DFT code (128 atoms): 5,075 s on 60 vCPUs (Intel Xeon).", "r²SCAN+rVV10 dielectric response of the bulk crystal in our DFT code (20 atoms): 136 s on 16 vCPUs (AMD EPYC)."]}